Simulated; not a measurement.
{"formula": "Ru2Ge3", "space_group": "Pbcn", "property": "point defect", "of": {"defect": "Sb on Ge's site", "site": ["Ge", "8d", 0.074, 0.2158, 0.9591]}, "method": {"name": "r²SCAN supercell at one k-point, searched from several starting structures in PBEsol, corrected for its size, and set against HSE06's band edges, with the energies of the states that are stable or nearly so from a larger supercell of 160 atoms", "program": "VASP 6.6.1, with our DFT code for the band edges and the permittivity, and pydefect 0.10.1 for the correction", "known_error": "Twenty donors' levels were 0.15 eV from measured ones on average, but the seven deeper than 0.1 eV were 0.4 off and the worst 1.4; formation energies were 0.5 eV off for Schottky and Frenkel pairs, nearly all in halides, and a like calculation of neutral oxygen vacancies was 0.8 eV off; those tests had no larger supercell."}, "notes": ["Only the nearest neighbours are listed, so longer bonds may be left out. An element's sites are numbered in the order in which the structure lists them.", "The remaining notes are on the crystal's structure and ground state.", "In an intermetallic compound, boride, carbide or silicide of a transition metal, the gap in r²SCAN can be too wide as well as too narrow."], "caution": "Some of these results are doubtful; see the notes after them.", "values": {"host_band_gap_eV": 0.87, "stable_charges": [1, 0], "transition_levels": [{"charges": "+1/0", "above_valence_band_eV": 0.86, "below_conduction_band_eV": 0.01, "kind": "shallow donor"}], "formation_energy_with_fermi_level_at_valence_band_top_eV": {"+1": 0.29, "0": 1.16}, "formation_energy_with_fermi_level_in_mid_gap_eV": 0.73, "growth_for_these_energies": {"favours_the_defect": "most", "chemical_potentials_from_elements_at_0_K_eV": {"Sb": -0.43, "Ge": -0.54}, "in_equilibrium_with": ["elemental Ru", "solid RuSb₂ from the Materials Project"]}}, "structure": {"cell": {"a": 11.462, "b": 9.248, "c": 5.726}, "sites": [["Ru", "4c", 0, 0.0434, 0.25], ["Ru", "4c", 0, 0.5741, 0.25], ["Ru", "8d", 0.2462, 0.1877, 0.2414], ["Ge", "8d", 0.074, 0.2158, 0.9591], ["Ge", "8d", 0.1344, 0.3989, 0.4025], ["Ge", "8d", 0.1749, 0.0666, 0.5878]], "relaxed_in": "r²SCAN", "starting_structure": "a calculated one from the Materials Project"}, "ground_state": {"method": "r²SCAN", "program": "our DFT code", "energy_above_hull_meV_per_atom": 0, "magnetic_order": "none"}, "notes_on_the_results": {"notes": ["Charges from +1 to −1 were calculated, in a supercell of 80 atoms whose images lie 10.9 Å apart. There, at one mean-value k-point, away from Γ, VASP relaxed 51 defect structures with PBEsol, and then, with r²SCAN, the best at each charge that the defect held. A relaxation stops, often at its first step in the second functional, once it is predicted to gain under 4 meV more in the first or 8 meV in the second, and that gain is counted. One that runs out of steps may have up to 50 meV left. The size correction (after Kumagai and Oba) uses a static permittivity of 57 to 106 by axis, from our DFT code's perturbation theory with r²SCAN. That functional gives this crystal a direct gap of only 0.53 eV, so the permittivity is a rough one, from a coarse k-mesh that avoids the points of high symmetry. Each of three sites of Ge had its own search through the charges. The numbers here are for the site Ge1, on which the defect costs least in r²SCAN, to within 0.05 eV, at a charge of +1.", "Aligned by the mean electrostatic potential, HSE06's valence-band top lies 0.12 eV below r²SCAN's, and its conduction-band bottom 0.21 eV above r²SCAN's, whose gap is 0.54 eV with the supercell's settings. Unless it is said below, a deep level stays put while those edges move, so its depth changes by that edge's shift.", "With r²SCAN, VASP also relaxed the states that are stable or nearly so in a larger supercell, of 160 atoms whose images lie 14.7 Å apart, and corrected them likewise. That changed their energies by 0.00 eV at +1. The results include those changes, while the structures and any other state's energy are the first cell's. Counting from the valence-band top, the first cell alone gave (+1/0) shallow, under 0.01 eV from the conduction-band bottom by a hydrogen-like model.", "The level (+1/0) is shallow: no deeper state of its electron was found by a search that began in PBEsol, and a hydrogen-like model with a calculated band mass of 2 free-electron masses binds it by under 0.01 eV.", "At a charge of +1, it has 5 Ru at 2.50 to 2.77 Å and 3 Ge at 2.87 to 3.01 Å, where Ge had 5 Ru at 2.44 to 2.81 Å and 3 Ge at 2.79 to 2.95 Å.", "This method can miss carriers that trap themselves on low-spin Co in its oxides, so it may miss one on Ru here, and a shallow level may in truth be deep. At a charge of −1 the extra electrons spread widely from each of the search's usual starting structures that settled in PBEsol, whose conduction band lies too low. So four distorted starting structures were relaxed again at a k-point where that band lies 0.10 eV higher. None gave a settled structure with those electrons localised in the gap. A DX centre isn't ruled out.", "The levels on the other sites are only for information, and are from r²SCAN's energies in the first supercell, counted from HSE06's valence-band top. On Ge2 it costs 0.01 eV less in mid-gap, and has (+1/0) shallow, under 0.01 eV from the conduction-band bottom by a hydrogen-like model. On Ge3 it costs 0.20 eV more in mid-gap, and has (+1/0) shallow, under 0.01 eV from the conduction-band bottom by a hydrogen-like model.", "With the Fermi level at the valence-band top, the formation energy is 2.40 eV at a charge of −1. By these runs that charge is never stable, and in a larger cell the defect may not keep it."]}, "run_times": {"this_property": ["Our DFT code, r²SCAN single point (40 atoms, 16 k-points): 32 s on 4 vCPUs (AMD EPYC).", "Our DFT code, HSE06 single point with band energies (40 atoms, 16 k-points, bands at 4 k-points): 6.2 min on 32 vCPUs (AMD EPYC).", "Our DFT code, r²SCAN single point with band energies (40 atoms, 32 k-points, bands at 4 k-points): 18 s on 16 vCPUs (AMD EPYC).", "Our DFT code, r²SCAN DFPT permittivity and Born charges with their ground state (40 atoms, 16 k-points): 25 min on 16 vCPUs (AMD EPYC).", "Our DFT code, r²SCAN DFPT Γ-point phonons with their ground state (40 atoms, 16 k-points): 6.5 h on 16 vCPUs (AMD EPYC).", "pydefect, finite-size charge corrections, 53 runs: 2 to 3 s each on 4 vCPUs, summing to 2.0 min.", "Its runs, timed or not, include those on the perfect crystal, and any on an element, but not those behind its hull of competing phases."]}}